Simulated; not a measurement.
{"formula": "Li2BaSiS4", "space_group": "I-42m", "property": "lattice thermal conductivity", "of": {"temperature_K": 600}, "method": {"name": "the phonons' Boltzmann equation with three-phonon, four-phonon and isotope scattering, and wave-like tunnelling between branches, on forces from r²SCAN", "program": "The DFT code, phono3py 4.13 and FourPhonon 1.3, with our own scripts for the force constants", "known_error": "In our test of r²SCAN near 300 K on 7 crystals with such strongly damped phonons, it was typically a factor of 1.4 from the measured value, and mostly too low."}, "notes": ["The crystal is taken as perfectly ordered, and any mixing of its elements on one kind of site, as in a solid solution, would usually lower the conductivity, and greatly if their masses differ widely.", "The conductivity is a mean over directions, for the perfect lattice as it is at 0 K, whether or not that survives to this temperature.", "The force constants were fitted to the forces in 140 randomly displaced supercells, with Born charges found by perturbation theory with r²SCAN.", "The strongest bonds set the cubic forces' share, which says little of a loosely held atom.", "The carriers' medians are weighted by the heat that each mode carries, and that of the free path needn't be the product of the other two. These medians follow whichever modes still carry the heat, so more scattering can raise them.", "Branches are counted from the lowest at each wavevector.", "The phonons' mesh has 1,458 wavevectors, and a listed mode's share of the heat is that of all its equivalent wavevectors together. The modes nearest Γ also stand for the longer waves that the mesh misses, so their shares, and those of the lowest frequencies, depend on the mesh.", "Tunnelling between branches is in the conductivity, and is left out of the shares of the heat and of the medians.", "Wavevectors q are in the reciprocal axes of the conventional cell.", "The remaining notes are on the crystal's structure and ground state.", "The gap in r²SCAN is typically 20 to 30% too narrow, by our tests."], "caution": "Some of these results are doubtful; see the notes after them.", "structure": {"cell": {"a": 6.603, "c": 8.078}, "sites": [["Li", "4d", 0, 0.5, 0.25], ["Ba", "2a", 0, 0, 0], ["Si", "2b", 0, 0, 0.5], ["S", "8i", 0.1863, 0.1863, 0.3471]], "relaxed_in": "r²SCAN", "starting_structure": "a calculated one, made by putting other elements into a structure from the Materials Project or the Crystallography Open Database and relaxing it with the learned potential PET-OMat"}, "values": {"conductivity_W_per_m_K": 1.6, "conductivity_by_axis_W_per_m_K": {"a": 1.6, "b": 1.6, "c": 1.5}, "isotopically_pure_conductivity_W_per_m_K": 1.6, "conductivity_in_100_nm_grains_W_per_m_K": 1.3, "conductivity_by_axis_within_one_100_nm_grain_W_per_m_K": {"a": 1.3, "b": 1.3, "c": 1.1}, "frequency_below_which_heat_is_carried_in_100_nm_grains_cm-1": {"50%": 58, "90%": 186}, "percent_of_heat_by_the_lowest_three_branches_in_100_nm_grains": 78, "lattice_thermal_diffusivity_mm2_per_s": 0.88, "isochoric_heat_capacity_MJ_per_m3_K": 1.81, "heat_carriers": {"median_free_path_nm": 15, "median_speed_km_per_s": 2.6, "median_lifetime_ps": 4.6, "percent_of_heat_capacity_that_carries_half_the_heat": 0.75}, "frequency_below_which_heat_is_carried_cm-1": {"50%": 48, "90%": 142}, "percent_of_heat_by_frequency_cm-1": {"0 to 25": 23, "25 to 50": 29, "50 to 75": 25, "75 to 100": 6, "100 to 125": 4, "125 to 150": 3, "150 to 175": 1, "175 to 200": 3, "200 to 225": 2, "over 225": 4}, "percent_of_heat_by_branch": {"1": 27, "2": 29, "3": 27, "4": 1, "5": 2, "6": 2, "7 to 24": 12}, "modes_that_carry_the_most_heat": [{"branch": 3, "at": "q = (1/9, 0, 0)", "equivalent_wavevectors": 4, "frequency_cm-1": 29, "speed_km_per_s": 5.0, "lifetime_ps": 18, "percent_of_heat": 4.3}, {"branch": 3, "at": "q = (1/9, 0, 1/9)", "equivalent_wavevectors": 8, "frequency_cm-1": 36, "speed_km_per_s": 4.8, "lifetime_ps": 11, "percent_of_heat": 3.8}, {"branch": 1, "at": "q = (1/9, 0, 0)", "equivalent_wavevectors": 4, "frequency_cm-1": 15, "speed_km_per_s": 2.7, "lifetime_ps": 53, "percent_of_heat": 3.7}, {"branch": 2, "at": "q = (1/9, 0, 1/9)", "equivalent_wavevectors": 8, "frequency_cm-1": 23, "speed_km_per_s": 3.1, "lifetime_ps": 17, "percent_of_heat": 2.5}, {"branch": 2, "at": "q = (1/9, 0, 0)", "equivalent_wavevectors": 4, "frequency_cm-1": 17, "speed_km_per_s": 3.0, "lifetime_ps": 30, "percent_of_heat": 2.5}, {"branch": 1, "at": "q = (0, 0, 1/9)", "equivalent_wavevectors": 2, "frequency_cm-1": 12, "speed_km_per_s": 2.7, "lifetime_ps": 88, "percent_of_heat": 2.2}, {"branch": 2, "at": "q = (0, 0, 1/9)", "equivalent_wavevectors": 2, "frequency_cm-1": 12, "speed_km_per_s": 2.7, "lifetime_ps": 88, "percent_of_heat": 2.2}, {"branch": 3, "at": "q = (0, 0, 1/9)", "equivalent_wavevectors": 2, "frequency_cm-1": 21, "speed_km_per_s": 4.5, "lifetime_ps": 29, "percent_of_heat": 2.1}], "heat_capacity_weighted_anharmonic_linewidth_percent_of_frequency": 6.7, "that_linewidth_without_four_phonon_scattering_percent": 4.0, "cubic_forces_at_classical_thermal_displacements_percent_of_harmonic": 24, "four_phonon_percent_of_heat_carrying_phonons_scattering": 12, "tunnelling_percent_of_conductivity": 13}, "ground_state": {"method": "r²SCAN", "program": "dft", "energy_above_hull_meV_per_atom": 0, "magnetic_order": "none"}, "notes_on_the_results": {"notes": ["The conductivity would be 13% higher without four-phonon scattering, and unchanged in the relaxation-time approximation.", "Our own correction for the longest sound waves, which phono3py's mesh samples poorly, gives 11% of the conductivity.", "The grains' walls are taken to scatter every phonon. The conductivity in grains includes 0.21 W/(m K) of tunnelling, which was calculated again with the walls' scattering added to the modes' widths. The values by axis within one grain include tunnelling.", "Tunnelling isn't calculated again for the mean values without four-phonon scattering and with one isotope of each element, but is held at 0.21 W/(m K).", "By the fitted force constants, the lowest optical mode at Γ is 96 cm⁻¹, moving the atoms mostly perpendicular to c, with 52% of its kinetic energy on S and 39% on Ba; and the lowest mode of the waves that double the cell, at q = (1/2, 1/2, 0), is 49 cm⁻¹, moving the atoms mostly perpendicular to c, with 78% of its kinetic energy on Ba and 18% on S. A mode can be low because its atoms are heavy, so these shares needn't show which atom is held most loosely.", "At 600 K its phonons are strongly damped. Heat then also shifts their frequencies, which is left out, and can change the value by a third or more.", "A separate calculation of its harmonic spectrum, by frozen waves, found no imaginary mode at its own wavevectors."]}, "run_times": {"this_property": ["Drawing of randomly displaced supercells: 1 s on 4 vCPUs (AMD EPYC).", "r²SCAN single point, 139 runs: from 5 s (24 atoms, 12 k-points) to 49 s (40 atoms, 16 k-points) on 4 vCPUs, summing to 41 min.", "r²SCAN single point, 5 runs (40 atoms): from 5 s (9 k-points) to 10 s (2×2×2 k-mesh) on 16 vCPUs, summing to 39 s.", "r²SCAN DFPT permittivity and Born charges with their ground state (8 atoms, 75 k-points, further k-points of its own for the field's response): 20 s on 4 vCPUs (Intel Xeon 6975P-C).", "phono3py and FourPhonon, phonon Boltzmann transport with three-phonon scattering and randomly sampled four-phonon processes, after a fit of force constants to given forces (8 atoms, 1,458 three-phonon q-points): 5.2 min on 16 vCPUs (AMD EPYC).", "Together these used 4.3 vCPU-hours."]}}